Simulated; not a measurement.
{"title": "Selective deposition: MoCl₅ [molybdenum pentachloride] on a layer of the inhibitor nPrCOOH [butanoic acid] on bare W(110)", "layer": {"each_molecule_binds_by": "nPrCOOH → C₄H₇O* + O* + ½ H₂", "molecules_in_the_full_cell": 6, "molecules_per_nm2": 4.0, "note": "The layer is taken as given here, whether or not it would form and last at a process's temperature."}, "notation": "A star marks what is bound to the surface, and an inhibitor's group is written as its formula in square brackets.", "series": [{"series": "Selective deposition: MoCl₅ [molybdenum pentachloride] on a layer of nPrCOOH [butanoic acid] on each surface", "what_changes": "the surface"}, {"series": "Selective deposition: each precursor on a layer of nPrCOOH [butanoic acid] on bare W(110)", "what_changes": "the precursor"}, {"series": "Selective deposition: MoCl₅ [molybdenum pentachloride] on a layer of each inhibitor on bare W(110)", "what_changes": "the inhibitor"}], "method": {"slab": "The slab was cut from the bulk crystal, with 4 atomic layers. The lowest 2 are held at the bulk's places. Its pattern was then repeated in a wider cell. Learned potentials proposed the layer's packing. For this record DFT relaxed all but the 42 held atoms of the slab's 162 (W₈₄C₂₄H₄₂O₁₂), in a periodic cell of 12.94 by 12.94 Å at 118° (1.48 nm²) that is 27.5 Å high. Those atoms and that height are the full layer's.", "dft": "Plane-wave PAW DFT, with a cutoff of 540 eV (around which the plane waves fade out), a 2×2 mesh of k-points shifted from Γ by 0.5 and 0.5 of a step, Gaussian smearing of 0.2 eV and a dipole correction. Each gas is one molecule in a box, at the same cutoff. Structures were converged on r²SCAN+rVV10's own forces, to 0.05 eV/Å, or at worst 0.1, unless a doubt says otherwise, by our optimiser, in which a learned potential only chooses the next point. Each energy is then a single point with a search for lower electronic states, magnetic ones included. The values in optB88-vdW and rev-vdW-DF2 are such single points on r²SCAN+rVV10's structures, and not those methods' own minima or saddles.", "search": "The structures were proposed by the potential PET-MAD (PET-MAD-S 1.6, learned from r²SCAN without spin), with D3(BJ) added. For binding, the whole precursor was dropped on the layer from up to 32 starts, and the lowest were briefly annealed with the layer. A reaction's own start counts as bound too, unless the potential's way in to it has a hump that would hinder it. A lower start behind such a hump is noted, or listed as a reaction if it binds by over 1.8 eV. Each search's energies count from the lowest, in DFT, of a few forms of the layer alone, among them any lower one that it had itself made. These reactions were searched, unless a note says otherwise: the sort that is fastest on the clean face and up to two others, at the roomiest places that the layer leaves, and the likeliest of a few sorts of attack on the inhibitor. For each, the precursor was lowered into the layer from up to 32 starts, held with its bonds half made, and annealed. The lowest structures were climbed to saddles, or scanned along those bonds. Where the top was low, the precursor was also drawn back out by stages, to look for a higher point on its way in. DFT then converged the best path's top and its products, but didn't follow the path between them. A saddle has a negative curvature in DFT along the reacting bonds, and may have soft unstable motions besides. Where none was reached, the top is a structure that springs held, without the springs' energy, which can lie above or below the true saddle. Where the way in has a top too, the values are for the one whose free energy at 500 K is estimated to be higher, and each rate takes whichever is higher by its own method and temperature. A second learned potential also annealed some of the best structures, and its structure is used where DFT found that clearly lower. A lower pose or path, or another reaction altogether, may exist.", "warnings": "The optimiser's points go through the program's interface for dynamics, which can warn of a trajectory's energy whenever the search jumps to an unrelated structure. A real change of electronic state at a given structure shows against its single point, and is then listed as a doubt.", "states": "All of these are r²SCAN+rVV10's, unless a key names another method. An atom's number is its place in the cell, and a bonded neighbour is any atom within about 1.3 times the sum of the covalent radii, which at a saddle can be a mere contact. Energies count from the surface before the step, with any arriving gas far away. Atoms' moments are Hirshfeld's. The dipole is the whole cell's, and is positive where its positive end is on top. The room above a site is the mean distance to the inhibitors' nearest heavy atom from points 1.5, 3 and 4.5 Å above it, each counted up to 6 Å. Positions are those of the precursor and the atoms that hold it, with the vacuum along +z.", "rates": "Rates are by transition-state theory, from each named method's energies on r²SCAN+rVV10's structures, with a value for each temperature. The spread is the range of the methods' logarithms. rev-vdW-DF2 and optB88-vdW are close kin, so their agreement shows little. Gases are ideal, with their translation, rigid rotation, symmetry number and spin. Estimated vibrations come from a rule of ours, which turns a gas's rigid motions into soft vibrations and is fitted to calculated ones, so their prefactors are only typical ones. On 919 calculated states, most of them outside that fit, it misses the free energy's thermal part by 12% on average (about 13-fold in a rate at 280 °C), and by far more with bulky ligands, so it's shifted to match a like calculated state where there is one. Every site is taken to cover 0.2 nm², to match the calculated one, to ignore its neighbours and to trap each molecule that strikes it while it's empty. Desorption follows from that by detailed balance. “At once” marks a constant over kT/h, about 10¹³ s⁻¹, where this theory fails and no spread is given. A reaction's rate is how fast an unreacted site is converted for good, if that were its only reaction. A product can fall back until its by-product leaves, or until a further step uses it up, which is assumed to take a second. Only the time that a site spends unreacted is counted, so a rate can exceed that step's. The rate includes the wait for a molecule, so it can't exceed the collisions, and methods that all reach that limit may still differ on the barrier. Tunnelling, other conformers and a weakly bound molecule's free gliding are left out, so the spread isn't the whole error. These are single steps on an ideal face, and not rates of growth."}, "known_errors": ["This method's transition states missed our check against measurements: r²SCAN+rVV10 put 18 of 19, mostly of small molecules on silicon and metals, lower against the gas than experiments do, and was off by 0.38 eV on average (76% of their mean size, or 3.7 decades in a rate at 250 °C), and rev-vdW-DF2 by 0.30 eV (59%). A second check judged r²SCAN+rVV10's mean errors by pass marks that we fixed beforehand. Its measurements are mostly of small molecules, and its desorptions mostly of weakly bound ones, near 200 K. The 55 free-energy barriers to desorption from metals were 22% off, mostly too high, which passes, but is no better than guessing one value for all (rev-vdW-DF2 was 30% off, mostly too low, and misses). Without Au and Ag r²SCAN+rVV10's error is 32%, which would miss. The 31 on bare oxides and graphite were 18% off, which passes (rev-vdW-DF2 was 29% off, and misses). The 20 prefactors of desorption were 1.5 decades off, mostly too high, which only just passes, but is no better than guessing one value for all. The 16 free-energy barriers to a first reaction on metals were 26% off, mostly too low, which misses (rev-vdW-DF2 was 26% off, mostly too low, and misses). The 14 free-energy barriers to a layer's decomposition on metals were 51% off, mostly too high, which misses, and is no better than guessing one value for all (rev-vdW-DF2 was 50% off, and misses). The worst was four times too high, in a perfect layer that left its fragments no free site, and 3 more layers gave no value. The 10 chances that a precursor reacts at a collision were 4.2 decades off, too high in 8, which misses, and is no better than guessing one value for all (rev-vdW-DF2 was 4.0 decades off, too high in 8, and misses). About half of those references are our estimates from the dose that saturates a face, whereas the calculation is for its best site. The 12 chances that H₂ or CH₄ reacts at a collision with a metal were 1.6 decades off, too high in 12, which passes (rev-vdW-DF2 was 1.0 decades off, too high in 10, and passes). The 43 full layers' densities were 27% off, which misses. On metals the outcome was right for 42 of 43 molecules that react on heating, and 18 of 27 that leave whole, which misses. Another 5 of its slowest cases hadn't ended. No rate was checked for a precursor of Mo, Ru or Hf, on a native oxide, or for any precursor on a layer.", "The layer is one packing in a small periodic cell, on an ideal slab, and a missing molecule repeats in every cell. A real layer has a range of gaps, and boundaries and dirt, and can spread aside to make room. A co-reactant can also change it, as by hydrolysing a silane's remaining ligands. So these numbers don't say whether a real film grows. No barrier in a layer has been checked against a measurement.", "Forty cases on layers were searched again, from another seed and with twice the effort. In r²SCAN+rVV10, 76 bound states moved by 0.06 eV on average (5% of the binding), and three were lower by 0.2 to 0.9 eV. 126 reactions' tops moved by 0.15 eV (13% of their mean distance from the gas's level): 12 were lower by 0.2 to 1.3 eV, and 14 higher by 0.2 to 1.0. So the fastest rate at 250 °C moved over a hundredfold on 17 of 75 faces. Both searches share their potentials and their rules for sites, and can miss the same path.", "Outside the rates, energies are electronic ones, extrapolated to no smearing, with no zero-point, thermal or entropy terms and no spin–orbit coupling. They hold for this slab and coverage, and the slab's size wasn't varied for this case.", "These are calculated steps on ideal slabs, and no forecast of whether or where a film grows, even where the methods agree. A rule that we built on such steps called 22 of 50 published cases of selective deposition rightly (44%), where always saying “no selectivity” gets 25."], "on_the_full_layer": {"the_layer_alone": {"room_above_the_roomiest_site_Å": 2.6, "work_function_eV": 3.93, "dipole_e_Å": 0.92}, "binding": {"value": {"quantity": "adsorption energy of the whole precursor, which is negative where it binds", "eV": {"r²SCAN+rVV10": -1.86, "optB88-vdW": -1.37, "rev-vdW-DF2": -1.12}, "agreement": "The slab's 3 methods with dispersion agree on the sign, and span 0.74 eV, or 40% of r²SCAN+rVV10's value."}, "held_by": "bonding of its Cl to the face's W and bonding of its Mo to an inhibitor's O", "shortest_distances_Å": {"its Cl to the face's W": 2.54}, "height_of_its_Mo_above_the_undisturbed_layer's_highest_heavy_atom_Å": -1.8, "bader_charge_of_the_bound_molecule_e": -0.93}, "reactions": [{"sort": "scission of its Mo–Cl bond", "equation": "MoCl₅ → MoCl₄* + Cl*", "outcome": "Its products didn't keep their bonds as DFT relaxed them."}, {"sort": "an attack at the O that anchors the inhibitor, with a ligand going to the face's W", "equation": "[O]* + MoCl₅ → Cl* + [O]MoCl₄", "outcome": "DFT converged a saddle. On the way in between the inhibitors, the potential found no hump that lay above both its own top of the reaction and a level 1.1 eV under the gas.", "doubts": ["Some of these results are doubtful; see the notes after them."], "values": [{"quantity": "energy of the saddle, from the layer and the gas apart", "eV": {"r²SCAN+rVV10": -1.59, "optB88-vdW": -1.28, "rev-vdW-DF2": -1.01}, "agreement": "The slab's 3 methods with dispersion agree on the sign, and span 0.58 eV, or 36% of r²SCAN+rVV10's value."}, {"quantity": "barrier, from the bound precursor to the saddle", "eV": {"r²SCAN+rVV10": 0.27, "optB88-vdW": 0.08, "rev-vdW-DF2": 0.11}, "agreement": "The slab's 3 methods with dispersion span 0.19 eV, or 70% of r²SCAN+rVV10's value."}, {"quantity": "reaction energy with its last product in the gas, from the layer and the gas apart", "eV": {"r²SCAN+rVV10": 0.08, "optB88-vdW": -0.05, "rev-vdW-DF2": -0.06}, "agreement": "The slab's 3 methods with dispersion disagree on the sign, and span 0.14 eV, about a value near zero."}], "states": [{"state": "the reaction's top", "energy_eV": -1.59, "lengths_Å": {"Mo163–O110": 3.23, "Mo163–Cl164": 2.36, "Cl164–W68": 2.73, "O110–W68": 2.04}, "height_of_its_Mo_above_the_undisturbed_layer's_highest_heavy_atom_Å": -1.2, "bonded_neighbours_Å": {"W68": "O110 2.04, O162 2.12, 10 W at 2.70 to 3.25, Cl164 2.73", "O110": "W84 1.99, W68 2.04, W67 2.07", "Mo163": "Cl166 2.26, Cl165 2.26, Cl167 2.32, Cl164 2.36, Cl168 2.63", "Cl164": "Mo163 2.36, W68 2.73"}, "bader_charges_e": {"W68": 0.77, "O110": -1.13, "Mo163": 1.8, "Cl164": -0.53}, "moments_muB": {"cell": 2.24, "W68": 0.01, "O110": 0.01, "Mo163": 1.81, "Cl164": 0.03}, "work_function_eV": 4.91, "dipole_e_Å": 0.11}, {"state": "the surface without what leaves", "energy_eV": 0.08, "lengths_Å": {"Cl164–W68": 2.51}, "bonded_neighbours_Å": {"W68": "O162 2.09, Cl164 2.51, 10 W at 2.69 to 3.21", "Cl164": "W68 2.51, W84 2.53"}, "bader_charges_e": {"W68": 0.52, "Cl164": -0.6}, "work_function_eV": 3.9, "dipole_e_Å": 0.95}], "positions_Å": {"the reaction's top": "W67 5.13 -0.61 12.84; W68 5.05 2.27 12.77; W72 7.60 0.51 12.81; W84 2.52 1.06 12.62; O110 4.07 0.85 13.86; Mo163 5.25 1.36 16.82; Cl164 4.65 3.10 15.34; Cl165 4.05 -0.39 17.59; Cl166 7.36 1.29 17.62; Cl167 4.46 2.76 18.48; Cl168 6.25 -0.35 15.10"}, "notes_on_the_results": {"doubts": ["Its saddle wasn't followed down to the reactants and the products.", "The surface without what leaves was built afresh from the undisturbed layer, which gave a lower form than the search's own. No path to that form was searched.", "In the learned potential its products didn't keep the equation's bonds while they lay together on the surface, so only their energy apart is given."]}}], "rates": {"celsius": [250, 400, 550], "gas_pressure_Pa": 10, "log10_collisions_with_a_site_per_second": [4.1, 4.1, 4.0], "the_whole_molecule": {"vibrations": "estimated", "entropy_of_adsorption_J_per_mol_K_at_400_C_and_1_bar": -207, "desorption": {"log10_prefactor_per_second_at_400_C": 18.7, "arrhenius_activation_energy_eV_at_400_C": {"r²SCAN+rVV10": 1.78, "rev-vdW-DF2": 1.04, "optB88-vdW": 1.29}, "log10_rate_constant_per_second": {"r²SCAN+rVV10": [1.5, 5.3, 7.8], "rev-vdW-DF2": [8.7, 10.9, 12.3], "optB88-vdW": [6.3, 9.1, 10.8], "spread": [7.2, 5.6, 4.5]}}, "log10_share_of_sites_taken_if_it_did_not_react": {"r²SCAN+rVV10": [0.0, -1.3, -3.7], "rev-vdW-DF2": [-4.5, -6.8, -8.3], "optB88-vdW": [-2.1, -5.0, -6.7], "spread": [4.5, 5.5, 4.6]}}, "reactions": [{"equation": "[O]* + MoCl₅ → Cl* + [O]MoCl₄, where the inhibitor's group is in square brackets", "vibrations": "estimated", "over_its_transition_state_from_the_bound_molecule": {"log10_prefactor_per_second_at_400_C": 13.2, "arrhenius_activation_energy_eV_at_400_C": {"r²SCAN+rVV10": 0.33, "rev-vdW-DF2": 0.17, "optB88-vdW": 0.14}, "log10_rate_constant_per_second": {"r²SCAN+rVV10": [10.1, 10.7, 11.2], "rev-vdW-DF2": [11.6, 12.0, 12.2], "optB88-vdW": [11.8, 12.1, 12.3], "spread": [1.7, 1.4, 1.1]}}, "log10_chance_that_a_colliding_molecule_reacts_before_it_leaves": {"r²SCAN+rVV10": [-1.1, -1.0, -0.9], "rev-vdW-DF2": [-0.2, -0.3, -0.5], "optB88-vdW": [-0.2, -0.3, -0.3], "spread": [0.9, 0.7, 0.6]}, "log10_rate_per_site_per_second": {"r²SCAN+rVV10": [0.4, 3.1, 3.2], "rev-vdW-DF2": [4.0, 3.8, 3.5], "optB88-vdW": [3.9, 3.8, 3.7], "spread": [3.6, 0.7, 0.5]}}]}}, "on_the_layer_with_one_molecule_missing": {"the_layer_alone": {"room_above_the_roomiest_site_Å": 2.7, "work_function_eV": 4.03, "dipole_e_Å": 0.84}, "binding": {"value": {"quantity": "adsorption energy of the whole precursor, which is negative where it binds", "eV": {"r²SCAN+rVV10": -3.51, "optB88-vdW": -2.84, "rev-vdW-DF2": -2.73}, "agreement": "The slab's 3 methods with dispersion agree on the sign, and span 0.78 eV, or 22% of r²SCAN+rVV10's value."}, "held_by": "bonding of its Mo to an inhibitor's O, bonding of its Mo to the face's W and bonding of its Cl to the face's W", "shortest_distances_Å": {"its Cl to the face's W": 2.56, "its Mo to the face's W": 2.92, "its Mo to an inhibitor's O": 2.14}, "height_of_its_Mo_above_the_undisturbed_layer's_highest_heavy_atom_Å": -2.6, "bader_charge_of_the_bound_molecule_e": -1.22}, "reactions": [{"sort": "scission of its Mo–Cl bond", "equation": "MoCl₅ → MoCl₄* + Cl*", "outcome": "Its products didn't keep their bonds as DFT relaxed them."}], "not_searched": ["No further reaction was searched, since in the learned potential the precursor reacts freely with the face itself."], "note_on_the_rates": "The bound precursor hardly leaves at these temperatures, so its metal is taken up however slowly it then reacts.", "rates": {"celsius": [250, 400, 550], "gas_pressure_Pa": 10, "log10_collisions_with_a_site_per_second": [4.1, 4.1, 4.0], "the_whole_molecule": {"vibrations": "estimated", "entropy_of_adsorption_J_per_mol_K_at_400_C_and_1_bar": -207, "desorption": {"log10_prefactor_per_second_at_400_C": 18.7, "arrhenius_activation_energy_eV_at_400_C": {"r²SCAN+rVV10": 3.43, "rev-vdW-DF2": 2.65, "optB88-vdW": 2.76}, "log10_rate_constant_per_second": {"r²SCAN+rVV10": [-14.4, -7.0, -2.3], "rev-vdW-DF2": [-6.9, -1.2, 2.4], "optB88-vdW": [-7.9, -2.0, 1.8], "spread": [7.5, 5.8, 4.7]}}, "log10_share_of_sites_taken_if_it_did_not_react": {"r²SCAN+rVV10": [0.0, 0.0, 0.0], "rev-vdW-DF2": [0.0, 0.0, 0.0], "optB88-vdW": [0.0, 0.0, 0.0], "spread": [0.0, 0.0, 0.0]}}}, "notes_on_the_results": {"doubts": ["No reaction with lasting products was found, which doesn't show that there is none."]}}, "run_times": ["annealing of the layer with the learned potential PET-MAD and D3(BJ), 2 runs (149 to 162 atoms): 336 to 556 s each on 16 vCPUs (Intel Xeon).", "search for the precursor's poses on the layer with the learned potential PET-MAD and D3(BJ), 2 runs (155 to 168 atoms): 705 to 921 s each on 16 vCPUs (AMD EPYC).", "search for the precursor's reaction in the layer with the learned potential PET-MAD and D3(BJ), 3 runs (155 to 168 atoms): 2,403 to 4,082 s each on 16 vCPUs (AMD EPYC, Intel Xeon).", "r²SCAN+rVV10 relaxation of a molecule in the DFT code, with the learned potential PET-MAD choosing the steps, 2 runs (6 atoms): 97 to 104 s each on 8 vCPUs (AMD EPYC, Intel Xeon).", "r²SCAN+rVV10 single point of a molecule in the DFT code, with a search for lower electronic states, 2 runs (6 atoms): 59 to 73 s each on 8 vCPUs (AMD EPYC, Intel Xeon).", "r²SCAN+rVV10 relaxation, with the learned potential PET-MAD choosing the steps, 7 runs (155 to 168 atoms): 563 to 2,621 s each on 32 vCPUs (AMD EPYC, Intel Xeon).", "anneals by molecular dynamics, and relaxations with a learned potential, and not DFT, 3 runs (155 to 168 atoms): 137 to 190 s each on one shared H100.", "r²SCAN+rVV10 relaxation, with the learned potential PET-MAD choosing the steps, 5 runs (149 to 162 atoms): 154 to 1,121 s each on 16 vCPUs (AMD EPYC, Intel Xeon).", "r²SCAN+rVV10 single point, with a search for lower electronic states, 4 runs (149 to 162 atoms): 1,002 to 4,699 s each on 16 vCPUs (AMD EPYC, Intel Xeon).", "r²SCAN+rVV10 single point, with a search for lower electronic states, 3 runs (155 to 168 atoms): 362 to 1,372 s each on 32 vCPUs (AMD EPYC, Intel Xeon).", "r²SCAN+rVV10 search for a saddle in the DFT code, with the learned potential PET-MAD choosing the steps, 2 runs (168 atoms): 1,650 to 1,854 s each on 32 vCPUs (AMD EPYC).", "rev-vdW-DF2 single point, with a search for lower electronic states, 4 runs (149 to 162 atoms): 468 to 1,790 s each on 16 vCPUs (AMD EPYC, Intel Xeon).", "optB88-vdW single point, with a search for lower electronic states, 4 runs (149 to 162 atoms): 585 to 2,006 s each on 16 vCPUs (AMD EPYC, Intel Xeon).", "rev-vdW-DF2 single point of a molecule in the DFT code, with a search for lower electronic states, 2 runs (6 atoms): 34 to 35 s each on 8 vCPUs (AMD EPYC, Intel Xeon).", "optB88-vdW single point of a molecule in the DFT code, with a search for lower electronic states, 2 runs (6 atoms): 31 to 36 s each on 8 vCPUs (AMD EPYC, Intel Xeon).", "rev-vdW-DF2 single point, with a search for lower electronic states, 3 runs (155 to 168 atoms): 255 to 892 s each on 32 vCPUs (AMD EPYC, Intel Xeon).", "optB88-vdW single point, with a search for lower electronic states, 3 runs (155 to 168 atoms): 635 to 958 s each on 32 vCPUs (Intel Xeon)."]}